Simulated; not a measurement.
{"formula": "AgBO2", "space_group": "Cc", "property": "relaxed structure and formation energy", "method": {"name": "r²SCAN", "program": "dft", "known_error": "On oxides and halides in our tests, it missed measured formation enthalpies by 0.07 eV per atom and volumes by 1% on average. Its competing phases and elements may have used one too. Put on one zero, their energies agreed within 0.13 meV per atom in nine of ten, but about one magnetic run in fifty ended in another state."}, "notes": ["A learned potential took the relaxation's first steps, and DFT finished it. No distortion of lower symmetry was looked for, except any that an order of spins or orbitals brings, so the crystal may be unstable against one.", "The hull is built from a list of measured and predicted phases of these elements, in the same method. Most of those were relaxed by a learned potential and then loosely by DFT, which in a few left the potential's cell as it was.", "In our tests the cohesive energies of 22 transition metals missed by 0.4 eV per atom on average, and a compound carries its elements' errors in proportion.", "A label such as O1 counts that element's sites, in the structure's order.", "The formation energy is relative to fcc Ag, α-rhombohedral B and O₂ molecules.", "r²SCAN puts Cu's and Ag's filled d levels too high, so such a compound's gap is typically 0.8 to 1.5 eV too narrow, and can close."], "values": {"formation_energy_eV_per_atom": -1.623, "energy_above_hull_meV_per_atom": 63, "cohesive_energy_eV_per_atom": 5.31, "band_gap_eV": 1.69, "gap_is_direct": false, "least_direct_gap_eV": 1.75, "density_g_per_cm3": 4.38, "volume_Å3_per_atom": 14.27, "magnetic_order": "none", "dimensions_of_bonding": 3, "is_polar": true, "nearest_neighbours_Å": {"B–O": 1.35, "Ag–O": 2.1}, "neighbours": {"Ag": "3 O (1 at 2.10, 1 at 2.12 and 1 at 2.82 Å, the nearest two 172° apart) and 2 Ag at 2.81 Å [AgO₃, flat, with angles of 74, 114 and 172°; 2 more O at 3.31 to 3.39 Å]", "B": "3 O (1 at 1.35, 1 at 1.38 and 1 at 1.39 Å)", "O1": "2 B at 1.38 and 1.39 Å (131° apart) and 1 Ag at 2.82 Å", "O2": "1 B at 1.35 Å and 2 Ag at 2.10 and 2.12 Å"}, "shortest_distances_of_other_pairs_Å": {"Ag–B": 3.03}, "lowest_mixture_of_other_formulas": [{"formula": "Ag3B5O9", "space_group": "P2_12_12_1", "share_of_atoms": 0.708, "formation_energy_eV_per_atom": -1.956, "structure_is_from": "the Materials Project"}, {"formula": "Ag3BO3", "space_group": "R-3c", "share_of_atoms": 0.292, "formation_energy_eV_per_atom": -1.028, "structure_is_from": "the Materials Project"}], "energy_above_that_mixture_meV_per_atom": 63}, "structure": {"cell": {"a": 4.263, "b": 12.31, "c": 4.413, "beta": 99.51}, "sites": [["Ag", "4a", 0, 0.2405, 0], ["B", "4a", 0.1445, 0.0493, 0.6115], ["O", "4a", 0.0832, 0.0366, 0.2938], ["O", "4a", 0.2612, 0.1445, 0.7315]], "relaxed_in": "r²SCAN", "before_relaxation": {"source": "a calculated one from the Open Quantum Materials Database", "space_group": "Cc", "cell": {"a": 4.294, "b": 12.266, "c": 4.431, "beta": 100.87}, "sites": [["Ag", "4a", 0, 0.2371, 0], ["B", "4a", 0.1517, 0.0498, 0.6061], ["O", "4a", 0.0906, 0.0371, 0.2872], ["O", "4a", 0.269, 0.1455, 0.7303]]}}, "notes_on_the_results": {"notes": ["Through its 3 O, Ag shares corners with 2 Ag (Ag–O–Ag 104°) and 4 B. Through its 3 O, B shares corners with 4 Ag and 2 B (B–O–B 131°).", "Another structure of this formula, one from the Materials Project in space group Pbcn, lies 63 meV per atom below the crystal. That structure has a formation energy of −1.685 eV per atom and 11.3 Å³ per atom, and is listed with 128 atoms in its primitive cell. On its own mesh of k-points, that structure's gap is 1.6 eV in r²SCAN.", "No moments survive from a start with parallel spins.", "The band gap is indirect, from the zone-boundary point k = (0, 1, 0) to Γ. The least direct gap lies at Γ. Here k is in the reciprocal axes of the conventional cell."]}, "run_times": {"relaxation_and_ground_state": ["The learned potential PET-MAD, first guess at the structure, which DFT may not use (8 atoms): 15 s on 4 vCPUs (Intel Xeon).", "r²SCAN single point, 2 runs (8 atoms): 11 s (315 k-points) and 13 s (80 k-points, spin-polarised) on 4 vCPUs (AMD EPYC).", "r²SCAN relaxation (8 atoms, 80 k-points, 7 steps): 16 s on 4 vCPUs (AMD EPYC).", "r²SCAN single point with band energies, 3 runs (8 atoms, 80 k-points): from 6 s (bands at 18 k-points) to 13 s (bands at 174 k-points) on 4 vCPUs (AMD EPYC), summing to 25 s.", "Together these used 5.3 vCPU-minutes."]}}